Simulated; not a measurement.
{"formula": "PbCu2O2", "space_group": "C2/c", "property": "relaxed structure and ground state", "method": {"name": "PBE+D3", "program": "dft", "in_general": "The crystal is relaxed with density functional theory in a plane-wave PAW code, using PBE+D3, with spin. That is PBE, a GGA functional, with the D3(BJ) correction for dispersion forces. DFT starts from a learned potential's guess (PET-MAD or PET-OMat) where that lies near the starting structure, and from the starting structure too where the guess goes far. A few collinear magnetic orders are tried wherever a moment survives, and the relaxation keeps the starting symmetry unless such an order lowers it. All this is at 0 K, for perfectly ordered crystals, without zero-point energy, spin–orbit coupling or a Hubbard U.", "caveats": ["Spin–orbit coupling, which is left out, may narrow or close this gap. In our tests on 186 insulators with lead, pooled over methods from PBE and r²SCAN to hybrids and G₀W₀, it took 0.3 eV off the gap in the median, and up to 1.4."]}, "values": {"volume_Å3_per_atom": 14.84, "density_g_per_cm3": 8.2, "formation_energy_eV_per_atom": -0.643, "band_gap_eV": 0.51, "least_direct_gap_eV": 0.74, "magnetic_order": "none"}, "structure": {"cell": {"a": 8.121, "b": 8.188, "c": 6.108, "beta": 133.04}, "sites": [["Pb", "4e", 0, 0.3851, 0.25], ["Cu", "4a", 0, 0, 0], ["Cu", "4c", 0.25, 0.25, 0], ["O", "8f", 0.177, 0.182, 0.2141]], "relaxed_in": "PBE+D3", "starting_structure": "a measured one from the Crystallography Open Database", "before_relaxation": {"space_group": "C2/c", "cell": {"a": 8.222, "b": 8.289, "c": 6.015, "beta": 132.62}, "sites": [["Pb", "4e", 0, 0.3725, 0.25], ["Cu", "4a", 0, 0, 0], ["Cu", "4c", 0.25, 0.25, 0], ["O", "8f", 0.1708, 0.1833, 0.2101]]}}, "measured": ["Measured at an unlisted temperature: a = 8.222 Å, b = 8.289 Å, c = 6.015 Å and β = 132.62° (Szillat and Teske, Zeitschrift für anorganische und allgemeine Chemie 620, 1307, 1994; COD 1535315). The relaxed volume is 1.6% smaller. In the measured cell, the relaxed fractional coordinates put every atom within 0.11 Å of its measured place."], "notes_on_the_results": {"notes": ["Relaxed PbCu₂O₂: space group C2/c, 10 atoms in the primitive cell, 14.84 Å³ per atom, 8.20 g/cm³", "Neighbours: Pb has 4 O (2 at 2.31 and 2 at 2.49 Å) [PbO₄, all to one side, with angles of 78, 83, 88 and 154°]. Cu1 has 2 O at 1.85 Å (180° apart) and 2 Cu at 2.88 Å. Cu2 has 2 O at 1.85 Å (180° apart) and 2 Cu at 2.88 Å. O has 2 Cu at 1.85 Å (102° apart) and 2 Pb at 2.31 and 2.49 Å. The shortest Pb–Cu distance is 3.34 Å and Pb–Pb 3.59 Å.", "Formation energy: −0.643 eV per atom, from fcc Pb (space group Fm-3m), fcc Cu (space group Fm-3m) and O₂ molecules.", "Magnetism: no moments survive from a start with parallel spins.", "Band gap (PBE+D3): 0.51 eV, indirect, from a point near k = (0.27, 0, −0.44) to the zone-boundary point k = (0, 1, 0). The least direct gap is 0.74 eV, at the zone-boundary point k = (0, 1, 0). Spin–orbit coupling, which is left out, may narrow or close this gap. In our tests on 186 insulators with lead, pooled over methods from PBE and r²SCAN to hybrids and G₀W₀, it took 0.3 eV off the gap in the median, and up to 1.4. Here k is in the reciprocal axes of the conventional cell."]}, "run_times": {"this_calculation": ["PBE+D3 single point, 3 runs (10 atoms): from 8 s (60 k-points, spin-polarised) to 15 s (252 k-points) on 4 vCPUs (Intel Xeon), summing to 35 s.", "PBE+D3 relaxation, 2 runs (10 atoms): 8 s (5×5×5 k-mesh, 2 steps) and 13 s (60 k-points, 7 steps) on 4 vCPUs (Intel Xeon).", "PBE+D3 single point with band energies (10 atoms, 150 k-points, bands at 259 k-points): 7 s on 16 vCPUs (AMD EPYC).", "PBE+D3 single point with band energies, 2 runs (10 atoms, 150 k-points): 10 s (bands at 15 k-points) and 13 s (bands at 57 k-points) on 4 vCPUs (Intel Xeon).", "s-dftd3, D3 dispersion energies at several volumes (10 atoms): 1 s on 4 vCPUs (AMD EPYC).", "Together these used 7.2 vCPU-minutes."]}}